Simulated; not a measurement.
{"formula": "K4GeSe4", "space_group": "P-43n", "property": "point defect", "of": {"defect": "F on Se's site", "site": ["Se", "24i", 0.0984, 0.3472, 0.614]}, "method": {"name": "HSE06 supercell at one k-point, with the atoms held where r²SCAN+rVV10 left them after a search in PBEsol, and corrected for its size", "program": "VASP 6.6.1, with our DFT code for the band gap and the permittivities, and pydefect 0.10.1 for the correction"}, "notes": ["Only the nearest neighbours are listed, so longer bonds may be left out.", "The remaining notes are on the crystal's structure and ground state.", "The gap in r²SCAN+rVV10 is typically 20 to 30% too narrow, by our tests."], "caution": "Some of these results are doubtful; see the notes after them.", "values": {"host_band_gap_eV": 3.23, "stable_charges": [1, -1], "transition_levels": [{"charges": "+1/-1", "above_valence_band_eV": 2.02, "below_conduction_band_eV": 1.22}]}, "structure": {"cell": {"a": 13.19}, "sites": [["K", "8e", 0.1498, 0.1498, 0.1498], ["K", "24i", 0.089, 0.3507, 0.8677], ["Ge", "2a", 0, 0, 0], ["Ge", "6c", 0.25, 0.5, 0], ["Se", "8e", 0.3969, 0.3969, 0.3969], ["Se", "24i", 0.0984, 0.3472, 0.614]], "relaxed_in": "r²SCAN+rVV10", "starting_structure": "a calculated one from the Materials Project"}, "ground_state": {"method": "r²SCAN+rVV10", "program": "our DFT code", "energy_above_hull_meV_per_atom": 0, "magnetic_order": "none"}, "notes_on_the_results": {"notes": ["Charges from +1 to −1 were calculated, in a supercell of 72 atoms whose images lie 13.2 Å apart. There, at one mean-value k-point, away from Γ, VASP relaxed twelve defect structures with PBEsol, and then, with r²SCAN+rVV10, the best at each charge that the defect held. A relaxation stops, often at its first step in the second functional, once it is predicted to gain under 4 meV more in the first or 8 meV in the second, and that gain is counted. One that runs out of steps may have up to 50 meV left. The size correction (after Kumagai and Oba) uses a static permittivity of 6.6. Of two sites it is on the one that is lowest at a charge of +1, by 0.03 eV in PBEsol. Its other charges were started only there, and on another site its levels may differ.", "VASP then ran HSE06 on three of the defect's structures and on the perfect cell, with the atoms held. Those are the states that were stable in r²SCAN or might become so, and the hybrid hasn't tested any other charge. The valence-band top is the perfect cell's highest level, moved by r²SCAN's step from its k-point to the true top, and the gap of 3.2 eV is HSE06's by our DFT code.", "As the Fermi level rises through the gap, the defect's charge goes from +1 to −1. (+1/−1) lies 2.02 eV above the valence-band top and 1.22 eV below the conduction-band bottom. It takes more than one electron at once (negative U), and there the charge 0 lies 0.14 eV higher.", "Counting from the valence-band top, the study from r²SCAN+rVV10's energies, in the same gap, has (+1/−1) at 1.88 eV.", "At a charge of +1, it has 1 Ge at 1.88 Å and 2 K at 3.07 to 3.31 Å, where Se had 1 Ge at 2.36 Å and 4 K at 3.27 to 3.38 Å (of which 2 K are now 4.03 to 4.09 Å away), and lies 0.8 Å off the site. At a charge of −1, it has 4 K at 2.50 to 2.78 Å, where Se had 1 Ge at 2.36 Å and 4 K at 3.27 to 3.38 Å (of which 1 K is now 4.47 Å away and 1 Ge is now 3.31 Å away), and lies 1.3 Å off the site, and one K atom has moved 0.8 Å towards the defect's site.", "HSE06 often makes so wide a gap too narrow, by a few tenths of an eV or, in the widest, by over 2 eV, so levels may lie further from one edge or both than is given, and one just inside the true gap may be missed."], "on_the_method": {"known_error": "Twenty donors' levels were 0.13 eV from measured ones on average, but the eight deeper than 0.1 eV were 0.3 off and the worst 1.2."}}, "run_times": {"this_property": ["Our DFT code, r²SCAN single point (72 atoms, 4 k-points): 59 s on 4 vCPUs (Intel Xeon).", "Our DFT code, r²SCAN single point (72 atoms, 3×3×3 k-mesh): 55 s on 16 vCPUs (Intel Xeon).", "Our DFT code, r²SCAN single point with band energies, 4 runs (72 atoms): from 40 s (4 k-points, bands at 7 k-points) to 63 s (4 k-points, bands at 6 k-points) on 16 vCPUs (Intel Xeon), summing to 3.5 min.", "Our DFT code, HSE06 single point with band energies (72 atoms, 4 k-points, bands at 1 k-point): 46 min on 32 vCPUs (Intel Xeon).", "Our DFT code, r²SCAN DFPT Γ-point phonons, permittivity and Born charges with their ground state (72 atoms, 2×2×2 k-mesh, 4×4×4 k-mesh for the field's response in a reduced basis): 2.3 h on 32 vCPUs (Intel Xeon).", "pydefect, finite-size charge corrections, 13 runs: 2 to 6 s each on 4 vCPUs (Intel Xeon), summing to 49 s.", "Its runs, timed or not, include those on the perfect crystal, and the semilocal search for the defect's structures."]}}